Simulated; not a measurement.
{"formula": "LaCoPdAs2", "space_group": "P4/nmm", "property": "relaxed structure and formation energy", "method": {"name": "r²SCAN", "program": "dft", "known_error": "On compounds other than oxides and halides in our tests, it missed measured formation enthalpies by 0.06 eV per atom and volumes by 1.6% on average. Its competing phases and elements may have used any of our builds. Put on one zero, their energies agreed within 0.13 meV per atom in nine of ten, but about one magnetic run in fifty ended in another state."}, "notes": ["A learned potential took the relaxation's first steps, and DFT finished it. No distortion of lower symmetry was looked for, except any that an order of spins or orbitals brings, so the crystal may be unstable against one.", "The hull is built from a list of measured and predicted phases of these elements, in the same method. Most of those were relaxed by a learned potential and then loosely by DFT, which in a few left the potential's cell as it was.", "In our tests the cohesive energies of 22 transition metals missed by 0.4 eV per atom on average, and a compound carries its elements' errors in proportion.", "The states at the Fermi level are averaged over about 0.1 eV.", "A label such as As1 counts that element's sites, in the structure's order.", "Our list of phases has no other structure of this formula, so none was compared.", "r²SCAN puts the magnetic metals Cr, Fe and Co too low in energy beside many of their compounds, so one that has been made can seem unstable, most of all where that element is among its competing phases. In our tests, the formation energies of CoSb, Co₂P, Zr₂Co, HfCo₂, FeGe, FeSi and Cr₃Si lay about 0.1 to 0.2 eV per atom above measured ones, but those of Pt's alloys with Cr or Fe (CrPt₃, FePt, FePt₃ and Fe₃Pt) lay about as far below."], "structure": {"origin_choice": 2, "cell": {"a": 4.311, "c": 9.621}, "sites": [["La", "2c", 0.25, 0.25, 0.2575], ["Co", "2c", 0.25, 0.25, 0.6027], ["Pd", "2a", 0.75, 0.25, 0], ["As", "2b", 0.75, 0.25, 0.5], ["As", "2c", 0.25, 0.25, 0.8461]], "relaxed_in": "r²SCAN", "before_relaxation": {"source": "a guess, made by putting other elements into another crystal's structure, and relaxing or resizing it with learned potentials", "space_group": "P4/nmm", "origin_choice": 2, "cell": {"a": 4.308, "c": 9.628}, "sites": [["La", "2c", 0.25, 0.25, 0.2572], ["Co", "2c", 0.25, 0.25, 0.6042], ["Pd", "2a", 0.75, 0.25, 0], ["As", "2b", 0.75, 0.25, 0.5], ["As", "2c", 0.25, 0.25, 0.8468]]}}, "values": {"formation_energy_eV_per_atom": -0.931, "energy_above_hull_meV_per_atom": 0, "cohesive_energy_eV_per_atom": 4.63, "band_gap_eV": 0.0, "states_at_fermi_level_per_eV_per_atom": 0.4, "unenhanced_sommerfeld_coefficient_mJ_per_K2_per_mol_of_atoms": 0.95, "density_g_per_cm3": 8.44, "volume_Å3_per_atom": 17.88, "magnetic_order": "none", "dimensions_of_bonding": 3, "is_polar": false, "nearest_neighbours_Å": {"Co–As": 2.34, "Pd–As": 2.61, "La–As": 3.18}, "neighbours": {"La": "8 As (4 at 3.18 and 4 at 3.21 Å), 4 Pd at 3.28 Å and 5 Co (1 at 3.32 and 4 at 3.33 Å) [1 more As at 3.96 Å]", "Co": "5 As (1 at 2.34 and 4 at 2.37 Å) and 5 La (1 at 3.32 and 4 at 3.33 Å) [CoAs₅ square pyramid]", "Pd": "4 As at 2.61 Å, 4 Pd at 3.05 Å and 4 La at 3.28 Å [PdAs₄ tetrahedron]", "As1": "4 Co at 2.37 Å and 4 La at 3.18 Å", "As2": "1 Co at 2.34 Å, 4 Pd at 2.61 Å and 4 La at 3.21 Å"}, "shortest_distances_of_other_pairs_Å": {"Co–Co": 3.63}, "lowest_mixture_of_other_formulas": [{"formula": "LaPdAs", "space_group": "P6_3/mmc", "share_of_atoms": 0.6, "formation_energy_eV_per_atom": -1.398, "structure_is_from": "the Materials Project"}, {"formula": "CoAs2", "space_group": "P2_1/c", "share_of_atoms": 0.3, "formation_energy_eV_per_atom": -0.277, "structure_is_from": "the Materials Project"}, {"formula": "Co", "share_of_atoms": 0.1}], "energy_above_that_mixture_meV_per_atom": -9}, "notes_on_the_results": {"notes": ["Through its 8 As, La shares faces with 4 La and 5 Co, edges with 4 La and 4 Pd, and corners with 4 La, 4 Co and 8 Pd. Through its 5 As, Co shares faces with 5 La, edges with 4 Co, and corners with 4 La, 4 Co (Co–As–Co 131°) and 4 Pd. Through its 4 As, Pd shares edges with 4 La and 4 Pd, and corners with 8 La, 4 Co and 4 Pd (Pd–As–Pd 111°).", "The formation energy is relative to double hcp La, ferromagnetic fcc Co (lower in r²SCAN than its usual form), fcc Pd (ferromagnetic in r²SCAN, unlike the real metal; the moments lower that metal by about 10 meV per Pd atom) and black As (not its usual form).", "The relaxed crystal is itself among the listed phases, one built by analogy with a form of LaRhPdAs₂.", "No lower state came from starting with parallel or opposed spins."]}, "run_times": {"relaxation_and_ground_state": ["The learned potential PET-OMat, first guess at the structure, which DFT may not use (10 atoms): 12 s on 4 vCPUs (AMD EPYC).", "r²SCAN single point, 7 runs (10 atoms): from 12 s (256 k-points, light settings) to 34 s (256 k-points, spin-polarised, light settings) on 4 vCPUs (AMD EPYC), summing to 2.4 min.", "r²SCAN single point, 4 runs (20 atoms, 128 k-points, spin-polarised, light settings): 16 to 32 s each on 16 vCPUs (AMD EPYC), summing to 93 s.", "r²SCAN relaxation (10 atoms, 216 k-points, 5 steps): 21 s on 4 vCPUs (AMD EPYC).", "r²SCAN single point with band energies (10 atoms, 256 k-points, bands at 126 k-points): 10 s on 16 vCPUs (AMD EPYC).", "Together these used 39 vCPU-minutes."]}}